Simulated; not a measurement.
{"formula": "C2H3InO5", "space_group": "I-42d", "property": "electronic permittivity and Born charges", "method": {"name": "HSE06 perturbation theory, with the ions held, on the structure from r²SCAN+rVV10", "program": "dft", "known_error": "In our tests of HSE06 on 19 crystals without moments, the electronic permittivity was typically 2% from the measured one, and at worst 35% too low, but no tested crystal was molecular or hydrogen-bonded."}, "notes": ["The indices and the reflectance, at normal incidence, hold well below the gap and above the vibrations, and the polarisability is by Clausius and Mossotti's relation. A single permittivity is a mean over directions, and the single index and the reflectance follow from the mean electronic permittivity. The principal indices are listed lowest first, and the birefringence is their spread.", "Tensors have x along a and y in the plane of a and b, and a Born tensor is that of the atom at its site's listed position, with a row for each direction of the field. An element's sites are numbered in the structure's order.", "The structure's stability wasn't tested in HSE06.", "The remaining notes are on the crystal's structure and ground state.", "The gap in r²SCAN+rVV10 is typically 20 to 30% too narrow, by our tests."], "values": {"electronic_permittivity": 2.56, "refractive_index": 1.6, "principal_refractive_indices": [1.589, 1.589, 1.625], "birefringence": 0.036, "reflectance_below_the_gap": 0.053, "electronic_polarisability_Å3_per_formula_unit": 9.51, "electronic_permittivity_tensor": [[2.52, 0, 0], [0, 2.52, 0], [0, 0, 2.64]], "born_charges_e": [{"site": "In", "mean": 3.46, "tensor": [[3.48, 0, 0], [0, 3.64, -0.12], [0, 0.58, 3.27]]}, {"site": "H1", "mean": 0.52, "tensor": [[0.72, 0, 0], [0, 0.42, 0.07], [0, 0.11, 0.42]]}, {"site": "H2", "mean": 0.12, "tensor": [[0.01, -0.01, -0.05], [0, 0.14, 0], [0.01, -0.01, 0.21]]}, {"site": "C", "mean": 1.48, "tensor": [[1.77, -0.6, 1.24], [-0.42, 0.76, -0.85], [0.59, -0.72, 1.93]]}, {"site": "O1", "mean": -1.54, "tensor": [[-1.41, 0, 0], [0, -1.58, -0.59], [0, -0.56, -1.64]]}, {"site": "O2", "mean": -1.41, "tensor": [[-1.31, -0.47, -0.94], [-0.11, -1.01, -0.72], [-0.16, -0.71, -1.92]]}, {"site": "O3", "mean": -1.41, "tensor": [[-2.2, 0.21, -0.3], [0.46, -0.79, 0.27], [-0.62, 0.23, -1.24]]}]}, "structure": {"cell": {"a": 12.297, "c": 6.15}, "sites": [["In", "8d", 0.1444, 0.25, 0.125], ["H", "8d", 0.8804, 0.25, 0.125], ["H", "16e", 0.0624, 0.1238, 0.6654], ["C", "16e", 0.0093, 0.6436, 0.4856], ["O", "8d", 0.8013, 0.25, 0.125], ["O", "16e", 0.0025, 0.1869, 0.9482], ["O", "16e", 0.1009, 0.6213, 0.5656]], "relaxed_in": "r²SCAN+rVV10", "starting_structure": "a measured one from the Crystallography Open Database"}, "ground_state": {"method": "r²SCAN+rVV10", "program": "dft", "energy_above_hull_meV_per_atom": 96, "magnetic_order": "none"}, "run_times": {"this_property": ["HSE06 single point (44 atoms, 3×3×3 k-mesh): 54 s on 16 vCPUs (Intel Xeon).", "HSE06 DFPT permittivity and Born charges with their ground state (44 atoms, 3×3×3 k-mesh, further k-points of its own for the field's response): 64 s on 32 vCPUs (AMD EPYC).", "Together these used 49 vCPU-minutes."]}}